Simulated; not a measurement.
{"material": "amorphous Ti₀.₈Ca₀.₂O₁.₈ on GaN", "family": "amorphous insulators on GaN and silicon carbide", "design": {"channel": "GaN", "host": "Ti", "guest": "Ca", "share": 0.2, "nitrogen": 0}, "what": "one cell of amorphous Ti₀.₈Ca₀.₂O₁.₈", "formula": "Ca8Ti32O72", "method": "Quenched from the melt with the learned potential PET-MAD, which also gave the vibrations, and relaxed with its cell in r²SCAN (our DFT code). The gap with vibrations is from one snapshot, so its difference from the gap at rest is noisy. A gap is at Γ. It passes over one filled level for every 20 anions, and up to as many empty ones that are spread over fewer than ten atoms. The number of empty levels that are passed over is 1 in r²SCAN, 1 in HSE06, and in dielectric-dependent PBE0 1 at rest and 0 in the snapshot. So those four gaps may not all end on the same level. With no empty level passed over in each, and the same filled ones, the gaps would be 3.37, 4.56, 5.20 and 4.82 eV. Our DFT code is version 0.2.0, and VASP is version 6.6.1, in our patched build r10. PET-MAD gives forces in two ways, as the gradient of its energy and by a quicker direct prediction, which needn't agree with it. This cell was quenched with the gradient, and the glasses in the method's own check against measurements with the direct forces. The optical permittivity is from r²SCAN in VASP.", "check_against_measurements": {"summary": "Barriers for holes were compared with 18 photoemission values from three groups, mostly of simple oxides on GaN. A change of insulator within one group's values was 0.63 eV off, against 1.03 eV for predicting no change, but among the metal oxides alone it was hardly better than predicting no change. Barriers for electrons failed the same check (1.6 eV off, no better than no change), and oxynitrides, the interface's own dipole and the other properties are unchecked.", "properties": {"barrier for holes": {"bar": "missed, with an error in a change of 0.63 eV, where 0.5 was allowed and predicting no change gives 1.03", "least_change_taken_as_resolved": "0.65 eV"}}, "failed": {"barrier for electrons": "an error in a change of 1.63 eV, against a bar of 0.50 and 1.60 for predicting no change"}}, "known_limit": "Against 12 measured cases on GaN and SiC, ten of this method's conduction edges were within about 0.8 eV, as often high as low. MgO's was about 3 eV too low, and that of an oxide of Al and Ti 1.5 eV too high. So a change in the barrier for electrons between insulators was no better than predicting none.", "caveats": ["By our own rule, a cell is partly crystallised if its cations' strongest Bragg peak is over half a perfect crystal's. Glassy ones have 0.15 to 0.4 of it, and some lie between.", "The hybrid's gaps of these glasses can miss those of real films by about 2 eV either way. Silica's is 9.9 eV against a measured 8.9 (Afanas'ev and Stesmans, 2000), and MgO's barriers on GaN are 2.3 eV for holes and 0.1 for electrons, against a measured 1.2 and 2.8 (Supardan and colleagues, 2019)."], "quench_ps": 14.7, "partly_crystallised": false, "density_g_cm3": 3.291, "optical_permittivity_zz": 4.222, "gap_ev": {"r2scan": 3.442, "hse06": 4.62, "dielectric_dependent_pbe0": 5.262, "dielectric_dependent_pbe0_with_vibrations": 4.821}, "cations": {"Ca": {"anions_around": 6.125, "median_bond_angstrom": 2.378}, "Ti": {"anions_around": 5.125, "median_bond_angstrom": 1.9}}, "largest_force_left_ev_angstrom": 0.033, "structure_from_learned_potential": {"lattice_angstrom": [[11.503, 0.0, 0.0], [0.0, 11.503, 0.0], [0.0, 0.0, 11.503]], "sites_fractional": [["O", 0.7477, 0.8485, 0.1461], ["O", 0.8336, 0.6894, 0.7911], ["O", 0.6809, 0.2821, 0.0303], ["Ti", 0.8825, 0.6966, 0.498], ["O", 0.3954, 0.6741, 0.9158], ["Ti", 0.7212, 0.2935, 0.5996], ["Ti", 0.1853, 0.5345, 0.2335], ["O", 0.2919, 0.634, 0.7175], ["Ti", 0.3907, 0.4025, 0.8353], ["O", 0.1649, 0.6238, 0.0206], ["O", 0.9268, 0.3044, 0.0608], ["O", 0.9212, 0.0862, 0.0367], ["O", 0.188, 0.1545, 0.7197], ["O", 0.3338, 0.0304, 0.8708], ["O", 0.0957, 0.6525, 0.7885], ["Ti", 0.1494, 0.6073, 0.6339], ["Ti", 0.6292, 0.4239, 0.0314], ["Ti", 0.2233, 0.1629, 0.8681], ["O", 0.2215, 0.7016, 0.526], ["Ti", 0.2351, 0.6774, 0.8825], ["O", 0.2236, 0.8285, 0.926], ["Ca", 0.7768, 0.1646, 0.165], ["Ti", 0.184, 0.0813, 0.5657], ["Ti", 0.7037, 0.5759, 0.6977], ["O", 0.8263, 0.4451, 0.2301], ["O", 0.3388, 0.4994, 0.2115], ["O", 0.5702, 0.4823, 0.3922], ["O", 0.3696, 0.0419, 0.5882], ["Ti", 0.9438, 0.9625, 0.9269], ["O", 0.369, 0.4145, 0.4273], ["O", 0.7587, 0.2209, 0.7342], ["O", 0.4701, 0.6071, 0.5616], ["Ca", 0.1301, 0.8203, 0.3921], ["O", 0.5858, 0.0329, 0.1404], ["O", 0.5906, 0.97, 0.5713], ["O", 0.2594, 0.4797, 0.8877], ["Ti", 0.8973, 0.4686, 0.106], ["O", 0.9888, 0.835, 0.243], ["Ca", 0.8305, 0.3264, 0.8794], ["O", 0.8356, 0.3662, 0.5427], ["O", 0.9382, 0.6215, 0.3859], ["Ca", 0.435, 0.6477, 0.1062], ["O", 0.5034, 0.1383, 0.7314], ["O", 0.3507, 0.2634, 0.8814], ["O", 0.8173, 0.9713, 0.5887], ["Ti", 0.0231, 0.1585, 0.371], ["Ti", 0.7174, 0.0215, 0.4644], ["Ti", 0.5151, 0.7669, 0.8597], ["Ca", 0.5943, 0.6927, 0.4128], ["O", 0.8175, 0.0111, 0.3251], ["O", 0.5361, 0.2735, 0.5301], ["O", 0.7683, 0.501, 0.0019], ["Ti", 0.3677, 0.7235, 0.6011], ["O", 0.7293, 0.1662, 0.4926], ["Ti", 0.5834, 0.865, 0.1208], ["Ti", 0.469, 0.4155, 0.283], ["O", 0.1668, 0.69, 0.2375], ["O", 0.4228, 0.8754, 0.0466], ["O", 0.4314, 0.8163, 0.4716], ["O", 0.1315, 0.2857, 0.9533], ["O", 0.4011, 0.3762, 0.6741], ["O", 0.903, 0.2227, 0.31], ["O", 0.9908, 0.4811, 0.9054], ["O", 0.2031, 0.9159, 0.1604], ["Ti", 0.4365, 0.9934, 0.7527], ["Ca", 0.7992, 0.7333, 0.9844], ["O", 0.1746, 0.4529, 0.608], ["O", 0.5964, 0.6691, 0.7731], ["O", 0.8187, 0.4757, 0.7526], ["O", 0.1376, 0.0695, 0.9745], ["O", 0.1527, 0.0317, 0.3873], ["Ti", 0.2891, 0.9436, 0.0144], ["O", 0.5337, 0.7732, 0.2315], ["Ca", 0.9364, 0.4197, 0.3926], ["O", 0.3677, 0.0314, 0.3385], ["Ti", 0.1254, 0.4532, 0.9752], ["O", 0.7367, 0.6399, 0.5613], ["O", 0.2834, 0.2267, 0.5232], ["Ti", 0.2191, 0.3732, 0.4809], ["O", 0.9804, 0.8232, 0.5233], ["O", 0.524, 0.4419, 0.9107], ["O", 0.9928, 0.8267, 0.9978], ["O", 0.1514, 0.4846, 0.3737], ["Ti", 0.0505, 0.7416, 0.1209], ["O", 0.0916, 0.2855, 0.4266], ["O", 0.5762, 0.0296, 0.3636], ["Ti", 0.4795, 0.1013, 0.2352], ["O", 0.0156, 0.1003, 0.539], ["Ti", 0.0428, 0.1884, 0.062], ["O", 0.5522, 0.4843, 0.1593], ["O", 0.9383, 0.6354, 0.1127], ["O", 0.6001, 0.7501, 0.9988], ["O", 0.1071, 0.1583, 0.2084], ["O", 0.3453, 0.0932, 0.1329], ["Ti", 0.4988, 0.4504, 0.5353], ["Ti", 0.9402, 0.5842, 0.7734], ["Ti", 0.8353, 0.8637, 0.2756], ["Ti", 0.4651, 0.9696, 0.4722], ["O", 0.084, 0.448, 0.1355], ["Ca", 0.7122, 0.0281, 0.7503], ["O", 0.7682, 0.7916, 0.3985], ["O", 0.9771, 0.9862, 0.771], ["O", 0.4922, 0.2614, 0.2554], ["O", 0.9807, 0.5983, 0.6147], ["O", 0.155, 0.9408, 0.6083], ["Ti", 0.974, 0.9609, 0.6152], ["Ti", 0.2308, 0.0457, 0.2405], ["O", 0.6257, 0.4431, 0.6398], ["O", 0.4067, 0.8282, 0.7176], ["Ti", 0.4227, 0.2192, 0.6171], ["O", 0.7992, 0.928, 0.9066], ["O", 0.5561, 0.9289, 0.8337]]}, "structure_after_r2scan": {"lattice_angstrom": [[11.71, 0.273, -0.337], [0.273, 11.465, -0.099], [-0.337, -0.099, 11.309]], "sites_fractional": [["O", 0.747, 0.8304, 0.1524], ["O", 0.8412, 0.6931, 0.7783], ["O", 0.6954, 0.268, 0.0289], ["Ti", 0.8659, 0.7183, 0.5081], ["O", 0.397, 0.6733, 0.9104], ["Ti", 0.7152, 0.2819, 0.5788], ["Ti", 0.1931, 0.5418, 0.2435], ["O", 0.2861, 0.6407, 0.7128], ["Ti", 0.3919, 0.4032, 0.8417], ["O", 0.165, 0.6339, 0.0161], ["O", 0.9441, 0.3184, 0.0491], ["O", 0.9344, 0.0969, 0.0297], ["O", 0.1859, 0.1554, 0.7274], ["O", 0.3397, 0.0298, 0.8817], ["O", 0.0939, 0.6555, 0.7764], ["Ti", 0.1466, 0.6113, 0.6241], ["Ti", 0.64, 0.4109, 0.0382], ["Ti", 0.2316, 0.1669, 0.878], ["O", 0.2137, 0.7028, 0.5157], ["Ti", 0.2347, 0.6811, 0.8785], ["O", 0.2239, 0.8332, 0.9203], ["Ca", 0.7748, 0.1169, 0.1523], ["Ti", 0.1865, 0.0788, 0.5742], ["Ti", 0.7059, 0.5641, 0.6908], ["O", 0.856, 0.4538, 0.2358], ["O", 0.3444, 0.5046, 0.2123], ["O", 0.5605, 0.4746, 0.4003], ["O", 0.3673, 0.0401, 0.5949], ["Ti", 0.947, 0.9698, 0.9238], ["O", 0.3624, 0.4064, 0.4271], ["O", 0.7558, 0.2181, 0.7209], ["O", 0.4602, 0.6056, 0.5644], ["Ca", 0.1234, 0.8355, 0.3924], ["O", 0.5855, 0.0227, 0.1391], ["O", 0.5895, 0.9648, 0.5751], ["O", 0.2628, 0.4861, 0.8899], ["Ti", 0.9068, 0.4753, 0.1035], ["O", 0.984, 0.8422, 0.2371], ["Ca", 0.8304, 0.3208, 0.8734], ["O", 0.8223, 0.3562, 0.5234], ["O", 0.8994, 0.6706, 0.368], ["Ca", 0.4458, 0.6336, 0.1012], ["O", 0.5038, 0.1316, 0.7419], ["O", 0.3574, 0.2649, 0.8861], ["O", 0.8177, 0.9819, 0.5966], ["Ti", 0.0302, 0.1663, 0.3692], ["Ti", 0.7132, 0.0016, 0.4567], ["Ti", 0.5147, 0.7571, 0.8551], ["Ca", 0.5847, 0.6906, 0.4221], ["O", 0.8077, 0.9873, 0.3226], ["O", 0.5277, 0.2632, 0.5349], ["O", 0.768, 0.4895, 0.0015], ["Ti", 0.357, 0.7256, 0.5959], ["O", 0.7123, 0.1534, 0.4712], ["Ti", 0.5806, 0.8524, 0.1284], ["Ti", 0.4696, 0.4091, 0.2821], ["O", 0.1625, 0.6959, 0.2422], ["O", 0.4205, 0.867, 0.0601], ["O", 0.4185, 0.8162, 0.4701], ["O", 0.1449, 0.2926, 0.9612], ["O", 0.4039, 0.3775, 0.6786], ["O", 0.9058, 0.1872, 0.2886], ["O", 0.9983, 0.4925, 0.9009], ["O", 0.2076, 0.9225, 0.166], ["Ti", 0.4352, 0.99, 0.7624], ["Ca", 0.7971, 0.747, 0.9704], ["O", 0.1758, 0.4545, 0.6139], ["O", 0.6064, 0.6599, 0.7756], ["O", 0.8301, 0.4724, 0.7445], ["O", 0.1497, 0.0765, 0.9801], ["O", 0.157, 0.0383, 0.389], ["Ti", 0.2883, 0.9429, 0.0209], ["O", 0.5411, 0.7542, 0.235], ["Ca", 0.9345, 0.4566, 0.4199], ["O", 0.37, 0.0538, 0.3483], ["Ti", 0.1329, 0.4633, 0.9759], ["O", 0.7362, 0.6301, 0.555], ["O", 0.2756, 0.2282, 0.5324], ["Ti", 0.2132, 0.3735, 0.4823], ["O", 0.9755, 0.8321, 0.527], ["O", 0.5259, 0.4394, 0.9198], ["O", 0.9961, 0.831, 0.9907], ["O", 0.148, 0.5007, 0.382], ["Ti", 0.0466, 0.7432, 0.118], ["O", 0.0771, 0.3062, 0.4271], ["O", 0.5682, 0.9956, 0.3581], ["Ti", 0.4807, 0.0953, 0.2347], ["O", 0.0182, 0.1071, 0.5362], ["Ti", 0.0532, 0.1986, 0.062], ["O", 0.5588, 0.467, 0.1657], ["O", 0.9346, 0.6435, 0.1014], ["O", 0.6003, 0.7442, 0.0007], ["O", 0.1221, 0.1773, 0.2135], ["O", 0.3465, 0.0885, 0.1324], ["Ti", 0.4861, 0.4459, 0.5397], ["Ti", 0.9449, 0.5835, 0.7611], ["Ti", 0.8355, 0.8339, 0.2866], ["Ti", 0.4631, 0.9654, 0.4752], ["O", 0.0954, 0.4622, 0.1365], ["Ca", 0.6969, 0.0328, 0.7481], ["O", 0.7455, 0.8151, 0.4283], ["O", 0.9889, 0.9938, 0.7736], ["O", 0.4961, 0.2524, 0.2555], ["O", 0.9759, 0.5952, 0.5938], ["O", 0.1582, 0.9383, 0.6087], ["Ti", 0.9721, 0.9747, 0.6148], ["Ti", 0.2367, 0.055, 0.2455], ["O", 0.6255, 0.4359, 0.6364], ["O", 0.406, 0.8262, 0.7184], ["Ti", 0.4219, 0.2154, 0.6232], ["O", 0.8019, 0.9425, 0.9044], ["O", 0.5572, 0.9186, 0.8405]]}, "run_times": ["r²SCAN and HSE06 on the channel's crystal in our DFT code (4 atoms): 11 s on 16 vCPUs (Intel Xeon).", "melt and quench of the insulator on the channel with PET-MAD, 10 runs (289 atoms): 631 to 1,719 s each on 16 vCPUs (AMD EPYC, Intel Xeon).", "r²SCAN relaxation of the stack in our DFT code, 10 runs (379 atoms): 411 to 1,084 s each on 16 vCPUs (Intel Xeon).", "melt, quench and vibrations of the glass with PET-MAD, on its energy's gradient, 6 runs (112 atoms): 3,859 to 4,606 s each on 4 vCPUs (AMD EPYC).", "r²SCAN relaxation of the glass in our DFT code, 6 runs (112 atoms): 233 to 570 s each on 16 vCPUs (AMD EPYC, Intel Xeon).", "levels of the glass in our DFT code, once with HSE06 and twice with dielectric-dependent PBE0, 6 runs (112 atoms): 355 to 627 s each on 16 vCPUs (AMD EPYC, Intel Xeon)."]}